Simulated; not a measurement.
{"reaction": "Zn(dmap)2 + H2O → Zn(OH)(dmap) + Hdmap", "what": "Exchange of dmap in bis(1-dimethylamino-2-propoxo)zinc with H2O, in the gas", "ligands": {"dmap": "1-dimethylamino-2-propoxo", "OH": "hydroxo"}, "about": "Each species is calculated as one uncharged molecule in vacuum, in its lowest form found, whatever its form in a real solid, liquid or vapour. Molecules are chosen to fill series, and some have never been made.", "series": ["Exchange of dmap in M(dmap)2 with H2O, in the gas", "Exchange of X in ZnX2 with H2O, in the gas"], "method": {"program": "The DFT code, in Gaussian basis sets, with all electrons and scalar relativity (X2C).", "structures": "Shapes, conformers and spins were searched with the learned potential OrbMol-v2. The lowest few of each spin were then relaxed in PBE0-D3(BJ), which also gave the harmonic vibrations. That used x2c-TZVPPall on C and H, and the energies' basis on other atoms.", "energies": "Single points on those structures, each with a search for lower electronic states, in x2c-TZVPPall (quadruple zeta from K on) with added diffuse functions, and with no counterpoise correction. Open shells are unrestricted, and so is a singlet where that lowers it. Each species has the spin that is lowest in ωB97M-V, which is the main method. ωB97M(2) is a double hybrid.", "CCSD(T)": "On restricted Hartree–Fock orbitals, in x2c-TZVPPall, plus MP2's change on going to x2c-QZVPPall with added diffuse functions. Hf to Hg instead have cc-pwCVTZ-PP and cc-pwCVQZ-PP, with core potentials. The valence is correlated, with any shells just under it, and the rest is frozen. It isn't extrapolated to a complete basis.", "thermal_terms": "An ideal gas at 1 bar, of rigid rotors with PBE0-D3(BJ)'s unscaled harmonic vibrations. The entropy of modes under about 100 cm⁻¹ is damped by Grimme's formula. Only one conformer counts, so entropies and free energies of floppy molecules are rough. All the methods share these terms, and the spin–orbit shift.", "charges_and_bond_orders": "Intrinsic charges and spin populations come from the DFT code's own form of intrinsic atomic orbitals, and bond orders are Wiberg–Mayer indices in similar orbitals.", "spin_orbit_coupling": "Only degenerate radicals' first-order lowering is counted, from their PBE0 orbitals, or for a free atom from the DFT code's built-in PBE atom."}, "check_against_measurements": "This reaction counts as unchecked, as the check had too few cases like it. On 30 measured exchange enthalpies (nearly all the mean, per ligand, of replacing all of a centre's halides, methyls or hydrides with HF or water), ωB97M-V is off by a mean of 5 kJ/mol (11%), and passes the marks that were set beforehand.", "check_of_the_search": "Of 139 random reactions that were searched again, with 2.5 times the effort and other random starts, 0 of 263 species and 2 of 32 saddles came out over 4 kJ/mol lower. The largest fall in a barrier was 41 kJ/mol (13%). The reaction enthalpies moved by a mean of 0.1 kJ/mol (0.04%). That leaves out 1 whose repeat hadn't ended.", "products_less_reactants": {"enthalpy_at_298_K_kJ_per_mol": {"ωB97M-V": 48.8, "PBE0-D3(BJ)": 46.0, "r²SCAN-D4": 48.5, "ωB97M(2)": 51.5, "CCSD(T)": 62.0}, "agreement": "The 5 values agree on its sign. They span 16 kJ/mol, or 33% of ωB97M-V's.", "its_parts_kJ_per_mol": {"ωB97M-V electronic energy": 46.5, "spin–orbit shift": 0.0, "PBE0-D3(BJ) zero-point energy": 6.1, "heating to 298 K": -3.8}, "PBE0-D3(BJ)_entropy_at_298_K_J_per_mol_K": 61, "ωB97M-V_Gibbs_energy_at_1_bar_kJ_per_mol": {"298 K": 31, "500 K": 17, "700 K": 4}, "D3(BJ)_dispersion's_part_of_PBE0's_value_kJ_per_mol": 18.6}, "barrier": {"path": "One step, in the reactant's spin, in which one molecule of the co-reactant binds to the centre, and passes a hydrogen to the leaving ligand's donor atom. No other mechanism was searched, and one may be faster. Any complex of the two reactants isn't calculated here. Where a Lewis acid meets a base such as NH3 or H2O, the barrier from their complex can be higher by 100 kJ/mol or more.", "search": "It's the lowest found in 24 tries with the learned potential OrbMol-v2, refined in PBE0-D3(BJ). Only the potential's own saddle, which lies close by, was followed downhill to both sides.", "check_against_measurements": "This kind of step is unchecked, as the check had no such case. A check on 9 measured activation energies (of β-hydride elimination from alkyls of B, Al and Ga, and of the decay of SiH4, Si2H6 and GeH4) missed its marks, as only 5 gave a saddle in PBE0. With ωB97M-V added for such saddles, 9 of the same cases give one, and ωB97M-V is off by a mean of 10 kJ/mol (6.3%), and most on Si2H6, whose saddle lies under its products. Its changes between like molecules are 83% off, and too few are clear for a verdict.", "notes": ["The saddle lies below the separate reactants, which first bind to each other.", "In enthalpy the saddle lies below the separate products, so parting those takes more than this barrier."], "from_the_separate_reactants_to_the_saddle_without_tunnelling": {"enthalpy_at_298_K_kJ_per_mol": {"ωB97M-V": -29.3, "PBE0-D3(BJ)": -30.2, "r²SCAN-D4": -36.9, "ωB97M(2)": -25.2, "CCSD(T)": -32.8}, "agreement": "The 5 values agree on its sign. They span 12 kJ/mol, or 40% of ωB97M-V's.", "its_parts_kJ_per_mol": {"ωB97M-V electronic energy": -24.4, "spin–orbit shift": 0.0, "PBE0-D3(BJ) zero-point energy": 1.0, "heating to 298 K": -5.9}, "PBE0-D3(BJ)_entropy_at_298_K_J_per_mol_K": -159, "ωB97M-V_Gibbs_energy_at_1_bar_kJ_per_mol": {"298 K": 18, "500 K": 51, "700 K": 83}, "D3(BJ)_dispersion's_part_of_PBE0's_value_kJ_per_mol": -11.8}, "saddle_in_PBE0-D3(BJ)": {"imaginary_wavenumber_cm⁻¹": 562, "breaking": [{"bond": "O–H", "length_Å": 1.151, "order": 0.48}, {"bond": "Zn–O", "length_Å": 2.16, "order": 0.14}], "forming": [{"bond": "O–H", "length_Å": 1.279, "order": 0.38}, {"bond": "Zn–O", "length_Å": 2.065, "order": 0.18}], "moving_hydrogen's_intrinsic_charge_e": 0.35, "centre's_intrinsic_charge_e": 1.47, "atoms_Å": "Zn 0.000 0.000 0.000; O 0.441 -0.069 1.840; C -0.628 -0.204 2.698; C -0.372 0.507 4.016; C -1.916 0.344 2.070; N -2.068 -0.122 0.692; C -3.007 0.687 -0.068; C -2.451 -1.526 0.623; H -0.806 -1.273 2.938; H 0.525 0.100 4.485; H -0.204 1.572 3.836; H -1.209 0.393 4.711; H -2.799 0.087 2.673; H -1.834 1.435 2.035; H -2.709 1.735 -0.023; H -2.995 0.361 -1.108; H -4.028 0.601 0.328; H -1.735 -2.135 1.175; H -2.452 -1.839 -0.420; H -3.449 -1.687 1.054; O -0.683 -0.514 -1.984; C 0.196 -1.358 -2.657; C 0.150 -1.138 -4.158; C 1.628 -1.159 -2.150; N 1.686 -1.152 -0.690; C 2.904 -0.521 -0.193; C 1.551 -2.490 -0.125; H -0.101 -2.401 -2.461; H 0.437 -0.110 -4.396; H 0.825 -1.816 -4.686; H -0.863 -1.302 -4.527; H 2.300 -1.924 -2.565; H 1.978 -0.182 -2.491; H 3.797 -1.090 -0.485; H 2.849 -0.459 0.894; H 2.977 0.488 -0.598; H 0.631 -2.955 -0.478; H 1.508 -2.408 0.961; H 2.398 -3.128 -0.412; O 0.216 1.563 -1.332; H -0.273 0.695 -1.908; H -0.350 2.333 -1.281"}}, "rates": {"method": "Transition-state theory for this one path, with no tunnelling or recrossing, for a free precursor molecule in 100 Pa of the co-reactant. It's capped where the step or its reverse would outrun the collisions of hard spheres 5 Å across. Where the two bind by over about 90 kJ/mol, most of the precursor can be held as their complex, and reacts more slowly than this. It's the forward rate alone, in the high-pressure limit, so a small molecule at a reactor's pressure can be far slower, and a surface far faster. The rates aren't checked against measurements, and an error of 10 kJ/mol changes one 8-fold at 300 °C. The methods share their entropies, whose error can be tenfold too, and isn't in the spread.", "200 °C": {"log10_of_the_rate_per_s": {"ωB97M-V": 4.6, "PBE0-D3(BJ)": 4.9, "r²SCAN-D4": 4.6, "ωB97M(2)": 4.3, "CCSD(T)": 3.1}, "spread_across_methods_in_powers_of_ten": 1.8, "in_ωB97M-V": {"set_by": "the products' parting", "ΔH_kJ_per_mol": 48, "log10_of_the_prefactor_of_exp(−ΔH/RT)_per_s": 9.8}}, "300 °C": {"log10_of_the_rate_per_s": {"ωB97M-V": 4.4, "PBE0-D3(BJ)": 4.5, "r²SCAN-D4": 5.1, "ωB97M(2)": 4.0, "CCSD(T)": 4.3}, "spread_across_methods_in_powers_of_ten": 1.1, "in_ωB97M-V": {"set_by": "the saddle", "ΔH_kJ_per_mol": -29, "log10_of_the_prefactor_of_exp(−ΔH/RT)_per_s": 1.8}}, "400 °C": {"log10_of_the_rate_per_s": {"ωB97M-V": 4.1, "PBE0-D3(BJ)": 4.1, "r²SCAN-D4": 4.7, "ωB97M(2)": 3.8, "CCSD(T)": 4.3}, "spread_across_methods_in_powers_of_ten": 0.9, "in_ωB97M-V": {"set_by": "the saddle", "ΔH_kJ_per_mol": -28, "log10_of_the_prefactor_of_exp(−ΔH/RT)_per_s": 1.9}}}, "species": [{"species": "Zn(dmap)2", "name": "bis(1-dimethylamino-2-propoxo)zinc", "formula": "C10H24N2O2Zn", "spin": "singlet", "starts_relaxed": {"by the learned potential": 32, "by DFT, until clearly higher": 2}, "in_PBE0-D3(BJ)": {"bonds_to_the_centre": [{"ligand": "dmap", "count": 2, "binds": "by 2 of its 2 possible donor atoms", "distances_Å": {"Zn–O": 1.862, "Zn–N": 2.176}, "sum_of_those_bonds'_orders": 0.48, "ligand's_intrinsic_charge_e": -0.73}], "angles_degrees": {"N–Zn–N": [123], "N–Zn–O": [87, 107], "O–Zn–O": [153]}, "centre's_charge_e": {"intrinsic": 1.45, "Bader": 1.24}, "dipole_moment_D": 3.75, "highest_filled_level_eV": -6.1, "orbital_gap_eV": 5.75, "zero_point_energy_kJ_per_mol": 904.5, "entropy_at_298_K_J_per_mol_K": 575, "strongest_harmonic_infrared_bands_[cm⁻¹,km/mol]": [[967, 113], [1174, 196], [2891, 179], [2996, 133], [3002, 230]], "atoms_Å": "Zn 0.000 0.000 0.000; O 0.361 0.610 1.722; C -0.776 0.904 2.450; C -0.472 1.923 3.534; C -1.888 1.445 1.541; N -2.061 0.598 0.359; C -2.724 1.290 -0.733; C -2.767 -0.642 0.667; H -1.166 -0.002 2.954; H 0.302 1.534 4.195; H -0.098 2.846 3.083; H -1.356 2.156 4.133; H -2.836 1.558 2.085; H -1.578 2.434 1.188; H -2.187 2.209 -0.968; H -2.728 0.649 -1.616; H -3.761 1.551 -0.481; H -2.270 -1.159 1.486; H -2.749 -1.290 -0.209; H -3.807 -0.443 0.957; O -0.053 -1.322 -1.311; C 0.877 -1.137 -2.316; C 0.425 -1.813 -3.598; C 1.109 0.357 -2.583; N 1.332 1.087 -1.334; C 1.080 2.511 -1.466; C 2.670 0.864 -0.796; H 1.852 -1.583 -2.038; H -0.529 -1.392 -3.925; H 1.157 -1.693 -4.402; H 0.279 -2.878 -3.418; H 1.939 0.517 -3.286; H 0.197 0.759 -3.036; H 1.797 2.991 -2.147; H 1.159 2.984 -0.486; H 0.076 2.674 -1.857; H 2.859 -0.204 -0.698; H 2.739 1.316 0.193; H 3.438 1.296 -1.452"}}, {"species": "H2O", "name": "water", "formula": "H2O", "smiles": "O", "spin": "singlet"}, {"species": "Zn(OH)(dmap)", "name": "(1-dimethylamino-2-propoxo)(hydroxo)zinc", "formula": "C5H13NO2Zn", "spin": "singlet", "starts_relaxed": {"by the learned potential": 32, "by DFT, until clearly higher": 1}, "in_PBE0-D3(BJ)": {"bonds_to_the_centre": [{"ligand": "OH", "count": 1, "distances_Å": {"Zn–O": 1.788}, "bond_order": 0.48, "relaxed_force_constant_N_per_m": 324, "ligand's_intrinsic_charge_e": -0.74}, {"ligand": "dmap", "count": 1, "binds": "by 2 of its 2 possible donor atoms", "distances_Å": {"Zn–O": 1.819, "Zn–N": 2.175}, "sum_of_those_bonds'_orders": 0.53, "ligand's_intrinsic_charge_e": -0.7}], "angles_degrees": {"N–Zn–O": [88, 109], "O–Zn–O": [163]}, "centre's_charge_e": {"intrinsic": 1.44, "Bader": 1.22}, "dipole_moment_D": 3.2, "highest_filled_level_eV": -6.8, "orbital_gap_eV": 6.34, "zero_point_energy_kJ_per_mol": 487.7, "entropy_at_298_K_J_per_mol_K": 446, "strongest_harmonic_infrared_bands_[cm⁻¹,km/mol]": [[247, 67], [700, 119], [1173, 87], [2917, 67], [3007, 144]], "atoms_Å": "Zn 0.000 0.000 0.000; O 1.485 -0.991 -0.103; H 2.119 -0.700 -0.757; O -1.267 1.269 -0.302; C -2.303 1.262 0.625; C -3.579 1.783 -0.006; C -2.538 -0.149 1.176; N -1.276 -0.772 1.583; C -1.361 -2.225 1.633; C -0.798 -0.250 2.859; H -2.059 1.924 1.476; H -3.865 1.149 -0.849; H -4.403 1.808 0.712; H -3.417 2.793 -0.383; H -2.957 -0.758 0.371; H -3.256 -0.140 2.008; H -1.699 -2.607 0.670; H -2.060 -2.562 2.410; H -0.374 -2.639 1.839; H -0.705 0.834 2.810; H -1.488 -0.504 3.674; H 0.182 -0.674 3.081"}}, {"species": "Hdmap", "name": "1-dimethylamino-2-propanol", "formula": "C5H13NO", "smiles": "C[C@H](O)CN(C)C", "spin": "singlet"}], "run_times": ["search over shapes, conformers and spins, with the learned potential OrbMol-v2, 4 runs (3 to 39 atoms): 13 to 206 s each on 4 vCPUs (AMD EPYC, Intel Xeon).", "PBE0-D3(BJ) relaxations and vibrations, in the DFT code (39 atoms): 577 s on 16 vCPUs (AMD EPYC).", "single points in four functionals, with PBE0's charges and bond orders, in the DFT code, 2 runs (39 to 42 atoms): 311 to 521 s each on 16 vCPUs (AMD EPYC).", "PBE0-D3(BJ) relaxations and vibrations, in the DFT code (3 atoms): 7 s on 4 vCPUs (AMD EPYC).", "single points in four functionals, with PBE0's charges and bond orders, in the DFT code (3 atoms): 13 s on 4 vCPUs (AMD EPYC).", "PBE0-D3(BJ) relaxations and vibrations, in the DFT code, 2 runs (20 to 22 atoms): 37 to 271 s each on 8 vCPUs (AMD EPYC).", "single points in four functionals, with PBE0's charges and bond orders, in the DFT code, 2 runs (20 to 22 atoms): 79 to 165 s each on 8 vCPUs (AMD EPYC).", "CCSD(T) in a triple-zeta basis, and MP2 in a quadruple-zeta one, in the DFT code, 3 runs (22 to 42 atoms): 28 to 199 s each on one H200.", "CCSD(T) in a triple-zeta basis, and MP2 in a quadruple-zeta one, in the DFT code (3 atoms): 3 s on 4 vCPUs (AMD EPYC).", "CCSD(T) in a triple-zeta basis, and MP2 in a quadruple-zeta one, in the DFT code (20 atoms): 149 s on 16 vCPUs (AMD EPYC).", "search for the saddle point, with the learned potential OrbMol-v2 (42 atoms): 1,366 s on 4 vCPUs (AMD EPYC).", "PBE0-D3(BJ) saddle search and vibrations, in the DFT code (42 atoms): 457 s on 16 vCPUs (AMD EPYC)."]}